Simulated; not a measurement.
{"formula": "C7H10Cl3NO4", "space_group": "P3_1", "property": "refractive index and optical absorption", "method": {"name": "r²SCAN+rVV10 by independent particles, moved to HSE06's gap, without excitons, local fields, phonons or spin–orbit coupling", "program": "dft", "known_error": "In our tests on three crystals of molecules or rare-gas atoms the refractive index was 6 to 9% too high, partly because their relaxed cells are denser than the measured ones."}, "notes": ["The onsets rest on HSE06's gap, which is too narrow in such crystals, and leave out excitons, which lower a real edge and so take back much of that error, or reverse it. In our two tests, that gap lay 0.3 and 0.4 eV above the measured edge of absorption.", "Coordinates of k are in the reciprocal axes of the conventional cell.", "The remaining notes are on the crystal's structure and ground state.", "In a crystal of molecules, the gap in r²SCAN+rVV10 was typically 35 to 45% narrower than by G₀W₀ in our tests."], "structure": {"cell": {"a": 9.617, "c": 9.944}, "sites": [["C", "3a", 0.0194, 0.2444, 0], ["C", "3a", 0.0454, 0.305, 0.514], ["C", "3a", 0.0579, 0.5083, 0.9503], ["C", "3a", 0.1359, 0.4237, 0.0222], ["C", "3a", 0.3655, 0.1387, 0.2169], ["C", "3a", 0.3783, 0.1447, 0.6696], ["C", "3a", 0.4332, 0.1953, 0.8131], ["H", "3a", 0.0379, 0.2052, 0.9022], ["H", "3a", 0.029, 0.169, 0.0767], ["H", "3a", 0.062, 0.6066, 1.0074], ["H", "3a", 0.1073, 0.5517, 0.8508], ["H", "3a", 0.1479, 0.4514, 0.1295], ["H", "3a", 0.206, 0.7448, 0.649], ["H", "3a", 0.3526, 0.2306, 0.9792], ["H", "3a", 0.3678, 0.2386, 0.6175], ["H", "3a", 0.4979, 0.1416, 0.4983], ["H", "3a", 0.6136, 0.1903, 0.6349], ["O", "3a", 0.3313, 0.2235, 0.8788], ["O", "3a", 0.3671, 0.2357, 0.1332], ["O", "3a", 0.4406, 0.1691, 0.3244], ["O", "3a", 0.553, 0.2014, 0.8599], ["N", "3a", 0.4981, 0.1165, 0.5987], ["Cl", "3a", 0.0852, 0.1779, 0.4105], ["Cl", "3a", 0.1002, 0.4867, 0.4254], ["Cl", "3a", 0.1632, 0.3495, 0.6622]], "relaxed_in": "r²SCAN+rVV10", "starting_structure": "a measured one from the Crystallography Open Database"}, "values": {"refractive_index_at_long_wavelengths": 1.63, "electronic_permittivity": 2.66, "refractive_index_at_589_nm": 1.65, "refractive_index_at_589_nm_by_polarisation": {"across c": 1.63, "along c": 1.67}, "birefringence_at_long_wavelengths": 0.036, "birefringence_at_589_nm": 0.037, "abbe_number": 57, "onset_of_direct_absorption_at_1_per_μm_eV": 5.86, "onset_above_band_gap_eV": 0.07, "onset_of_direct_absorption_at_10_per_μm_eV": 6.28, "direct_absorption_at_589_nm_per_μm": 0, "efficiency_of_an_ideal_solar_cell_0.5_μm_thick_by_direct_absorption_percent": 0.0}, "ground_state": {"method": "r²SCAN+rVV10", "program": "dft", "energy_above_hull_meV_per_atom": 226, "magnetic_order": "none"}, "notes_on_the_results": {"notes": ["Every transition is moved up by 1.41 eV, which makes the least direct gap 5.81 eV, as in HSE06. That is also its band gap, to within 0.02 eV.", "The transition across r²SCAN+rVV10's least direct gap, at a point near k = (0.33, 0.33, 0.34), is forbidden or nearly so: its Kane energy 2|p|²/m is under 0.01 eV. The first transition at that point whose mean Kane energy is 1 eV or more lies 1.69 eV higher.", "Up to 13 eV, the mean ε₂, smoothed by 0.1 eV, has peaks of 1.4 at 7.4 eV, 1.8 at 8.7 eV, 1.9 at 9.7 eV and 3.6 at 11.9 eV."]}, "run_times": {"this_property": ["HSE06 single point with band energies (75 atoms, 9 k-points, bands at 4 k-points): 3.2 min on 16 vCPUs (Intel Xeon).", "r²SCAN+rVV10 single point with independent-particle optics (75 atoms, 3×3×3 k-mesh, 320 bands, k·p interpolation between the k-points): 95 s on 16 vCPUs (Intel Xeon).", "r²SCAN+rVV10 single point with independent-particle optics (75 atoms, 3×3×3 k-mesh, 1 k-point for the optics, 116 empty bands): 96 s on 16 vCPUs (Intel Xeon).", "Together these used 1.7 vCPU-hours."]}}